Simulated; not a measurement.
{"formula": "PbAl2Sb2O7", "space_group": "R32", "property": "effective masses", "method": {"name": "r²SCAN without spin–orbit coupling or phonons, as the bare bands' conductivity masses, averaged over each edge's carriers at 300 K", "program": "The DFT code and BoltzTraP2 26.3.1", "known_error": "In our tests against HSE06 with spin–orbit coupling, r²SCAN's mean masses were 8% off for the electrons of 12 semiconductors and 13% off for the holes of nine, which were mostly too light."}, "notes": ["A carrier's mass is the harmonic mean over directions.", "The distance to the next band is the least at one k-point, among the states within 0.1 eV of the edge.", "Spin–orbit coupling on its heavy atoms can change the masses markedly.", "Values are capped at 50 mₑ. A heavier mass is only rough, and the interpolation's noise can make it far too light.", "Coordinates of k are in the reciprocal axes of the conventional cell.", "The remaining notes are on the crystal's structure and ground state.", "The gap in r²SCAN is typically 20 to 30% too narrow, by our tests.", "With spin–orbit coupling a gap in r²SCAN is usually too narrow, so it needn't be nearer the real one than the gap without."], "values": {"electron_mass_mₑ": 0.9, "electron_masses_by_direction_mₑ": {"in the ab plane": 0.6, "along c": "over 50"}, "electron_density_of_states_mass_mₑ": 3.5, "effective_density_of_conduction_states_at_300_K_per_cm3": 1.6e+20, "conduction_bottom_at": "near k = (0.33, 0.33, 0.48)", "distance_to_the_next_conduction_band_eV": 1.0, "hole_mass_mₑ": 0.97, "hole_masses_by_direction_mₑ": {"in the ab plane": 1.1, "along c": 0.79}, "hole_density_of_states_mass_mₑ": 0.95, "effective_density_of_valence_states_at_300_K_per_cm3": 2.3e+19, "valence_top_at": "zone-boundary point k = (0, 0, 1.5)", "distance_to_the_next_valence_band_eV": 0.97}, "structure": {"cell": {"a": 5.39, "c": 23.319}, "sites": [["Pb", "3a", 0, 0, 0], ["Al", "6c", 0, 0, 0.4262], ["Sb", "6c", 0, 0, 0.2213], ["O", "3b", 0, 0, 0.5], ["O", "18f", -0.0004, 0.6092, 0.0674]], "relaxed_in": "r²SCAN", "starting_structure": "a calculated one, made by putting other elements into a structure from the Materials Project or the Crystallography Open Database and relaxing it with the learned potential PET-OMat"}, "ground_state": {"method": "r²SCAN", "program": "dft", "energy_above_hull_meV_per_atom": 48, "magnetic_order": "none"}, "notes_on_the_results": {"notes": ["Electrons, whose edge lies at a point near k = (0.33, 0.33, 0.48): 0.60 mₑ in the ab plane and 150 along c, with a harmonic mean of 0.90. Their density-of-states mass, with all bands and valleys, is 3.49 mₑ. At the edge's own wavevector, the next band lies 1.32 eV higher. Among the states within 0.1 eV of the edge, that vertical distance falls to about 1.00 eV."]}, "run_times": {"this_property": ["r²SCAN single point with band energies, 2 runs (12 atoms, 49 k-points): 7 s (bands at 40 k-points) and 12 s (bands at 1 k-point) on 4 vCPUs.", "r²SCAN single point with band energies, 4 runs (12 atoms, 49 k-points): from 7 s (bands at 179 k-points) to 13 s (bands at 320 k-points) on 16 vCPUs (AMD EPYC), summing to 40 s.", "BoltzTraP2, band interpolation and Boltzmann transport (12 atoms, 2 bands, 426 irreducible k-points): 4 s on 4 vCPUs (AMD EPYC).", "Together these used 12 vCPU-minutes."]}}